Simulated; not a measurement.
{"formula": "NiSnF4", "space_group": "P-1", "property": "band gap and magnetic moments under pressure", "method": {"name": "r²SCAN+U (U = 2.4 eV on Ni), from cells of slightly less and more volume with the shape and atoms relaxed, at 0 K", "program": "dft", "known_error": "In our tests of r²SCAN on nine mostly stiff crystals without moments, the gap's dE/d ln V was on average 1.0 eV from the measured one and its dE/dP 7 meV per GPa, though a soft crystal's error per GPa can be many times that, and those tests say nothing of a magnet's slopes."}, "notes": ["The slopes leave out spin–orbit coupling, which can change them.", "The remaining notes are on the crystal's structure and ground state.", "In our tests on five chlorides and bromides, the gap in r²SCAN with a U was up to 1.5 eV too narrow. We have tested no fluoride, whose gap may be several eV too narrow.", "r²SCAN+U can choose the wrong magnetic order, or give one to a crystal that really has none."], "structure": {"cell": {"a": 4.989, "b": 5.419, "c": 6.609, "alpha": 73.2, "beta": 70.74, "gamma": 89.8}, "sites": [["Ni", "1a", 0, 0, 0], ["Ni", "1e", 0.5, 0.5, 0], ["Sn", "2i", 0.2326, 0.7323, 0.57], ["F", "2i", 0.0181, 0.9698, 0.3072], ["F", "2i", 0.1855, 0.4514, 0.3014], ["F", "2i", 0.2354, 0.3476, 0.8818], ["F", "2i", 0.3484, 0.8292, 0.8785]], "relaxed_in": "r²SCAN+U (U = 2.4 eV on Ni)", "starting_structure": "a calculated one from the Alexandria database"}, "values": {"gap_slope_with_pressure_meV_per_GPa": -75.9, "gap_slope_with_log_volume_eV": 2.74, "least_direct_gap_slope_with_log_volume_eV": 3.39, "log_moment_slope_with_log_volume": 0.01, "hydrostatic_bulk_modulus_GPa": 36.1}, "ground_state": {"method": "r²SCAN+U", "program": "dft", "energy_above_hull_meV_per_atom": 20, "band_gap_eV": 3.53, "band_gap_with_spin_orbit_eV": 3.51, "magnetic_order": "antiferromagnetic"}, "notes_on_the_results": {"notes": ["With 2% less and more volume (steps of 0.02 in ln V), and the shape and atoms relaxed, in the same magnetic order, the pressure changes by +0.79 and −0.66 GPa, which is a bulk modulus of 36.1 GPa. Each 1% of volume changes a by 0.27%, b by 0.28% and c by 0.30%, and the angles too.", "The r²SCAN+U gap changes by −53 meV when squeezed and by +56 meV when stretched, so dE/d ln V is 2.74 eV and dE/dP is −75.9 meV per GPa.", "The least direct gap changes by −67 meV when squeezed and by +68 meV when stretched, so its dE/d ln V is 3.39 eV and its dE/dP is −93.9 meV per GPa.", "The integral of the spin density's size, which is 0.33 μB per atom, changes by −0.03% when squeezed and by +0.03% when stretched, so d ln m/d ln V is 0.01."]}, "run_times": {"this_property": ["r²SCAN+U relaxation in a fixed cell, 11 runs (24 atoms, 140 k-points, spin-polarised): from 62 s (3 steps) to 2.7 min (4 steps) on 16 vCPUs, summing to 17 min.", "r²SCAN+U single point with band energies, 3 runs (24 atoms, 140 k-points, bands at 57 k-points, spin-polarised): 36 to 58 s each on 16 vCPUs (AMD EPYC), summing to 2.3 min.", "Together these used 5.2 vCPU-hours."]}}